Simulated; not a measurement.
{"formula": "CsCeCu2Cl8", "space_group": "C2/m", "property": "magnetic ground state among collinear orders", "method": {"name": "r²SCAN+U (U = 1 eV on Ce)", "program": "dft", "known_error": "On oxides and halides of Ce and uranium we have tested it on only two measured magnets, which are too few to give its error."}, "notes": ["The moments are spins alone, and a site's is that within a sphere whose radius is about 0.4 of its atom's shortest bond.", "A label such as Cl1 counts that element's sites, in the structure's order.", "r²SCAN binds monovalent Cu in halides too weakly against divalent Cu and the metal, by 0.3 to 0.5 eV for each Cu atom in our tests against measurement. So it makes the real CuCl, CuBr and CuI unstable, and halides with less Cu too stable."], "caution": "Some of these results are doubtful; see the notes after them.", "structure": {"cell": {"a": 9.448, "b": 7.499, "c": 10.855, "beta": 92.43}, "sites": [["Cs", "2a", 0, 0, 0], ["Ce", "2c", 0, 0, 0.5], ["Cu", "4i", 0.3864, 0, 0.7072], ["Cl", "4i", 0.2945, 0, 0.5122], ["Cl", "4i", 0.3413, 0, 0.901], ["Cl", "8j", -0.0008, 0.2287, 0.7016]], "relaxed_in": "r²SCAN+U (U = 1 eV on Ce)", "starting_structure": "a calculated one from the Alexandria database"}, "values": {"magnetic_order": "antiferromagnetic", "kind_of_order_is_decided_in_this_method": true, "net_moment_μB_per_formula_unit": 0.0, "site_moments_μB": {"Ce": [0.96, -0.96], "Cu": [0.57, -0.57], "Cl1": [0.04, -0.04], "Cl2": [0.1, -0.1], "Cl3": [0.06, -0.06]}, "list_of_orders": [{"order": "the ground state's order (spins opposed in all of the Cu–Cu pairs at 5.06 Å, half at 6.03 Å, none at 6.62 Å and none of the Ce–Cu pairs at 4.21 Å)", "energy_meV_per_magnetic_atom": -2.8}, {"order": "spins opposed in all of the Cu–Cu pairs at 5.06 Å, half at 6.03 Å, all at 6.62 Å and none of the Ce–Cu pairs at 4.21 Å", "energy_meV_per_magnetic_atom": -2.7}, {"order": "spins opposed in none of the Cu–Cu pairs at 5.06 Å, all at 6.03 Å, none at 6.62 Å and none of the Ce–Cu pairs at 4.21 Å", "energy_meV_per_magnetic_atom": -1.7}, {"order": "parallel spins", "energy_meV_per_magnetic_atom": 0}, {"order": "Ce opposed to Cu (spins opposed in none of the Cu–Cu pairs at 5.06 Å, none at 6.03 Å, none at 6.62 Å and all of the Ce–Cu pairs at 4.21 Å)", "energy_meV_per_magnetic_atom": 0.0}]}, "ground_state": {"method": "r²SCAN+U", "program": "dft", "energy_above_hull_meV_per_atom": 98}, "notes_on_the_results": {"notes": ["By their coarse meshes of k-points, the list's energies can be several meV off.", "Cu spins are opposed in all of the Cu–Cu pairs at 5.06 Å and in half at 6.03 Å. Ce spins are opposed in half of the Ce–Ce pairs at 6.03 Å and in all at 7.50 Å. The spins form (1 1 −1) layers 0.9 to 3.3 Å apart, three up and three down.", "This is the lowest state found from 21 collinear starts. The list's distances and energies, per Ce or Cu atom, are from rougher runs with fewer k-points, on the structure relaxed from parallel spins. With the full k-points, and relaxed only where that promised a gain, this state lies 2.8 meV per Ce or Cu atom below parallel spins. Relaxing this order promised next to no gain, so its structure is the one to which the parallel start relaxed. The list leaves out further states, from −1.7 up.", "The electrons with a U may settle in several states, and this is the lowest that a search found in this cell. The orbitals with a U have less symmetry than the starting structure, and the atoms were free to follow. The moment on Ce is the spin alone, without the orbital moment, which opposes the spin and is usually larger.", "The crystal has moments on Cu, which has no U, and in our tests on such compounds so narrow a gap in r²SCAN+U was typically a seventh of HSE06's."]}}